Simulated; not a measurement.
{"series": "recombinative desorption, as the reaction changes (crystal: Si; face: (001)-2×1; cover of the other sites: H; site: the two atoms of one dimer; a guest atom: with one Sb atom just under the site)", "what_changes": "the reaction", "about": "These values are gathered from the members' own records, and the series may have further members that aren't given here. A pair of members is compared in the methods that have both. The methods disagree on it if two put it in opposite orders, each by more than any stated margin, and it's otherwise too close to tell if one is within that margin. Signs are counted likewise. A percentage is null where the mean size is within the margin. Agreement between methods doesn't show that they're right.", "quantities": [{"quantity": "the barrier from the lowest earlier minimum on the surface to the saddle, in eV", "methods_and_checks": ["Plane-wave PAW DFT on slabs in the DFT code, with no zero-point terms. A learned potential proposed the structures, r²SCAN+rVV10 converged them, and any other method is a single point on those. This sort of step missed our check against measurements. Against 6 measured barriers to the desorption of H₂ from Si, Ge and diamond, and of HCl and HBr from Ge, with zero-point terms added and the lowest of our mechanisms for each, r²SCAN+rVV10 was off by 0.33 eV on average (15% of their mean size), and too high in 4. On the same structures the error was 0.34 eV (15%) in HSE06-D3(BJ), 0.43 eV (19%) in rev-vdW-DF2, 0.49 eV (21%) in RPBE. Of 8 differences over 0.3 eV between those cases, r²SCAN+rVV10 had the right sign in 8, and was off by 0.63 eV (39%) on average. Most of the references rest on desorption peaks with an assumed prefactor, and are uncertain by about 15%. The largest misses, on diamond, are each for one mechanism. RPBE has no dispersion term, so can put a state that dispersion binds, as it does a large adsorbed molecule, far too high. The methods' agreement is therefore also counted without it."], "members": [{"member": "Cl* + H* → HCl(g), at the two atoms of one dimer (Si–Cl and Si–H)", "r²SCAN+rVV10": 2.02, "HSE06-D3(BJ)": 2.0, "rev-vdW-DF2": 1.92, "RPBE": 1.93}, {"member": "H* + H* → H₂(g), at the two atoms of one dimer (Si–H and Si–H)", "note": "Its own record lists a doubt.", "r²SCAN+rVV10": 2.25, "HSE06-D3(BJ)": 2.21, "rev-vdW-DF2": 2.09, "RPBE": 2.1}], "agreement": {"margin": 0.03, "all methods but RPBE": {"on_each_member's_sign": {"agree": 2, "disagree": 0}, "on_each_pair's_order": {"agree": 1, "disagree": 0}}, "all methods": {"on_each_member's_sign": {"agree": 2, "disagree": 0}, "on_each_pair's_order": {"agree": 1, "disagree": 0}}, "HSE06-D3(BJ) against r²SCAN+rVV10": {"on_each_member's_sign": {"agree": 2, "disagree": 0}, "on_each_pair's_order": {"agree": 1, "disagree": 0}, "mean_difference": -0.03, "mean_absolute_difference_as_percent_of_the_mean_size": 1.4, "mean_absolute_difference_in_changes_between_members_as_percent_of_their_mean_size": 8.7}, "rev-vdW-DF2 against r²SCAN+rVV10": {"on_each_member's_sign": {"agree": 2, "disagree": 0}, "on_each_pair's_order": {"agree": 1, "disagree": 0}, "mean_difference": -0.13, "mean_absolute_difference_as_percent_of_the_mean_size": 6.1, "mean_absolute_difference_in_changes_between_members_as_percent_of_their_mean_size": 26.1}, "RPBE against r²SCAN+rVV10": {"on_each_member's_sign": {"agree": 2, "disagree": 0}, "on_each_pair's_order": {"agree": 1, "disagree": 0}, "mean_difference": -0.12, "mean_absolute_difference_as_percent_of_the_mean_size": 5.6, "mean_absolute_difference_in_changes_between_members_as_percent_of_their_mean_size": 26.1}}}, {"quantity": "the largest rise on the whole way from the reactants to the products, any desorption included, in eV", "methods_and_checks": ["Plane-wave PAW DFT on slabs in the DFT code, with no zero-point terms. A learned potential proposed the structures, r²SCAN+rVV10 converged them, and any other method is a single point on those. This sort of step missed our check against measurements. Against 6 measured barriers to the desorption of H₂ from Si, Ge and diamond, and of HCl and HBr from Ge, with zero-point terms added and the lowest of our mechanisms for each, r²SCAN+rVV10 was off by 0.33 eV on average (15% of their mean size), and too high in 4. On the same structures the error was 0.34 eV (15%) in HSE06-D3(BJ), 0.43 eV (19%) in rev-vdW-DF2, 0.49 eV (21%) in RPBE. Of 8 differences over 0.3 eV between those cases, r²SCAN+rVV10 had the right sign in 8, and was off by 0.63 eV (39%) on average. Most of the references rest on desorption peaks with an assumed prefactor, and are uncertain by about 15%. The largest misses, on diamond, are each for one mechanism. RPBE has no dispersion term, so can put a state that dispersion binds, as it does a large adsorbed molecule, far too high. The methods' agreement is therefore also counted without it."], "members": [{"member": "Cl* + H* → HCl(g), at the two atoms of one dimer (Si–Cl and Si–H)", "r²SCAN+rVV10": 2.07, "HSE06-D3(BJ)": 2.0, "rev-vdW-DF2": 1.94, "RPBE": 1.93}, {"member": "H* + H* → H₂(g), at the two atoms of one dimer (Si–H and Si–H)", "note": "Its own record lists a doubt.", "r²SCAN+rVV10": 2.25, "HSE06-D3(BJ)": 2.21, "rev-vdW-DF2": 2.09, "RPBE": 2.1}], "agreement": {"margin": 0.03, "all methods but RPBE": {"on_each_member's_sign": {"agree": 2, "disagree": 0}, "on_each_pair's_order": {"agree": 1, "disagree": 0}}, "all methods": {"on_each_member's_sign": {"agree": 2, "disagree": 0}, "on_each_pair's_order": {"agree": 1, "disagree": 0}}, "HSE06-D3(BJ) against r²SCAN+rVV10": {"on_each_member's_sign": {"agree": 2, "disagree": 0}, "on_each_pair's_order": {"agree": 1, "disagree": 0}, "mean_difference": -0.055, "mean_absolute_difference_as_percent_of_the_mean_size": 2.5, "mean_absolute_difference_in_changes_between_members_as_percent_of_their_mean_size": 16.7}, "rev-vdW-DF2 against r²SCAN+rVV10": {"on_each_member's_sign": {"agree": 2, "disagree": 0}, "on_each_pair's_order": {"agree": 1, "disagree": 0}, "mean_difference": -0.145, "mean_absolute_difference_as_percent_of_the_mean_size": 6.7, "mean_absolute_difference_in_changes_between_members_as_percent_of_their_mean_size": 16.7}, "RPBE against r²SCAN+rVV10": {"on_each_member's_sign": {"agree": 2, "disagree": 0}, "on_each_pair's_order": {"agree": 1, "disagree": 0}, "mean_difference": -0.145, "mean_absolute_difference_as_percent_of_the_mean_size": 6.7, "mean_absolute_difference_in_changes_between_members_as_percent_of_their_mean_size": 5.6}}}, {"quantity": "the reaction energy, in eV", "methods_and_checks": ["Plane-wave PAW DFT on slabs in the DFT code, with no zero-point terms. A learned potential proposed the structures, r²SCAN+rVV10 converged them, and any other method is a single point on those. This sort of step missed our check against measurements. Against 6 measured barriers to the desorption of H₂ from Si, Ge and diamond, and of HCl and HBr from Ge, with zero-point terms added and the lowest of our mechanisms for each, r²SCAN+rVV10 was off by 0.33 eV on average (15% of their mean size), and too high in 4. On the same structures the error was 0.34 eV (15%) in HSE06-D3(BJ), 0.43 eV (19%) in rev-vdW-DF2, 0.49 eV (21%) in RPBE. Of 8 differences over 0.3 eV between those cases, r²SCAN+rVV10 had the right sign in 8, and was off by 0.63 eV (39%) on average. Most of the references rest on desorption peaks with an assumed prefactor, and are uncertain by about 15%. The largest misses, on diamond, are each for one mechanism. RPBE has no dispersion term, so can put a state that dispersion binds, as it does a large adsorbed molecule, far too high. The methods' agreement is therefore also counted without it."], "members": [{"member": "Cl* + H* → HCl(g), at the two atoms of one dimer (Si–Cl and Si–H)", "r²SCAN+rVV10": 2.07, "HSE06-D3(BJ)": 1.92, "rev-vdW-DF2": 1.94, "RPBE": 1.58}, {"member": "H* + H* → H₂(g), at the two atoms of one dimer (Si–H and Si–H)", "note": "Its own record lists a doubt.", "r²SCAN+rVV10": 1.23, "HSE06-D3(BJ)": 1.11, "rev-vdW-DF2": 1.1, "RPBE": 0.94}], "agreement": {"margin": 0.03, "all methods but RPBE": {"on_each_member's_sign": {"agree": 2, "disagree": 0}, "on_each_pair's_order": {"agree": 1, "disagree": 0}}, "all methods": {"on_each_member's_sign": {"agree": 2, "disagree": 0}, "on_each_pair's_order": {"agree": 1, "disagree": 0}}, "HSE06-D3(BJ) against r²SCAN+rVV10": {"on_each_member's_sign": {"agree": 2, "disagree": 0}, "on_each_pair's_order": {"agree": 1, "disagree": 0}, "mean_difference": -0.135, "mean_absolute_difference_as_percent_of_the_mean_size": 8.2, "mean_absolute_difference_in_changes_between_members_as_percent_of_their_mean_size": 3.6}, "rev-vdW-DF2 against r²SCAN+rVV10": {"on_each_member's_sign": {"agree": 2, "disagree": 0}, "on_each_pair's_order": {"agree": 1, "disagree": 0}, "mean_difference": -0.13, "mean_absolute_difference_as_percent_of_the_mean_size": 7.9, "mean_absolute_difference_in_changes_between_members_as_percent_of_their_mean_size": 0.0}, "RPBE against r²SCAN+rVV10": {"on_each_member's_sign": {"agree": 2, "disagree": 0}, "on_each_pair's_order": {"agree": 1, "disagree": 0}, "mean_difference": -0.39, "mean_absolute_difference_as_percent_of_the_mean_size": 23.6, "mean_absolute_difference_in_changes_between_members_as_percent_of_their_mean_size": 23.8}}}]}